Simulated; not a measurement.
{"formula": "SrRhSn4", "space_group": "Cmcm", "property": "relaxed structure and formation energy", "method": {"name": "r²SCAN", "program": "dft", "known_error": "On alloys and other crystals with few anions or none in our tests, it missed measured formation enthalpies by 0.05 eV per atom and volumes by 1.5% on average. Its competing phases and elements may have used any of our builds. Put on one zero, their energies agreed within 0.13 meV per atom in nine of ten, but about one magnetic run in fifty ended in another state."}, "notes": ["A learned potential took the relaxation's first steps, and DFT finished it. No distortion of lower symmetry was looked for, except any that an order of spins or orbitals brings, so the crystal may be unstable against one.", "The values with spin–orbit coupling rest on a further run, with no atom moved. All the others leave it out.", "The hull is built from a list of measured and predicted phases of these elements, in the same method. Most of those were relaxed by a learned potential and then loosely by DFT, which in a few left the potential's cell as it was.", "In our tests the cohesive energies of 22 transition metals missed by 0.4 eV per atom on average, and a compound carries its elements' errors in proportion.", "The states at the Fermi level are averaged over about 0.1 eV.", "A label such as Sn1 counts that element's sites, in the structure's order.", "The formation energy is relative to fcc Sr (ferromagnetic in r²SCAN, unlike the real metal; the moments lower that metal by about 8 meV per Sr atom), fcc Rh and grey Sn.", "Our list of phases has no other structure of this formula, so none was compared.", "r²SCAN puts grey tin, the reference for Sn, about 0.1 eV per atom too far below white tin, the metal (against the real difference in Mehl et al., arXiv:2010.07168). So a metal's formation energy can be about 0.1 eV too high for each Sn atom, as our fit to measured intermetallics also finds, with a wide scatter. That changes its energy above the hull only where elemental Sn is a competing phase."], "structure": {"cell": {"a": 4.544, "b": 17.831, "c": 7.402}, "sites": [["Sr", "4c", 0, 0.3803, 0.25], ["Rh", "4c", 0, 0.7127, 0.25], ["Sn", "4a", 0, 0, 0], ["Sn", "4c", 0, 0.5668, 0.25], ["Sn", "8f", 0, 0.1904, 0.0407]], "relaxed_in": "r²SCAN", "before_relaxation": {"source": "a calculated one from the Alexandria database", "space_group": "Cmcm", "cell": {"a": 4.603, "b": 17.829, "c": 7.444}, "sites": [["Sr", "4c", 0, 0.3797, 0.25], ["Rh", "4c", 0, 0.7142, 0.25], ["Sn", "4a", 0, 0, 0], ["Sn", "4c", 0, 0.5667, 0.25], ["Sn", "8f", 0, 0.1895, 0.0412]]}}, "values": {"formation_energy_eV_per_atom": -0.471, "energy_above_hull_meV_per_atom": 35, "cohesive_energy_eV_per_atom": 3.85, "band_gap_eV": 0.0, "states_at_fermi_level_per_eV_per_atom": 0.41, "unenhanced_sommerfeld_coefficient_mJ_per_K2_per_mol_of_atoms": 0.97, "density_g_per_cm3": 7.37, "volume_Å3_per_atom": 24.99, "magnetic_order": "none", "formation_energy_with_spin_orbit_eV_per_atom": -0.468, "band_gap_with_spin_orbit_eV": 0.0, "states_at_fermi_level_with_spin_orbit_per_eV_per_atom": 0.42, "dimensions_of_bonding": 3, "is_polar": false, "nearest_neighbours_Å": {"Rh–Sn": 2.6, "Sn–Sn": 3.1, "Sr–Sn": 3.33}, "neighbours": {"Sr": "13 Sn at 3.33 to 3.82 Å and 2 Rh at 3.75 Å", "Rh": "7 Sn (1 at 2.60, 2 at 2.76 and 4 at 2.78 Å) and 2 Sr at 3.75 Å", "Sn1": "6 Sn (4 at 3.16 and 2 at 3.41 Å) and 4 Sr at 3.63 Å", "Sn2": "1 Rh at 2.60 Å, 8 Sn (4 at 3.16 and 4 at 3.52 Å) and 3 Sr (1 at 3.33 and 2 at 3.82 Å) [distorted cuboctahedron]", "Sn3": "3 Rh (1 at 2.76 and 2 at 2.78 Å), 6 Sn at 3.10 to 3.52 Å and 3 Sr (2 at 3.37 and 1 at 3.72 Å)"}, "lowest_mixture_of_other_formulas": [{"formula": "SrSn2", "space_group": "P6_3mc", "share_of_atoms": 0.5, "formation_energy_eV_per_atom": -0.604, "structure_is_by_analogy": true}, {"formula": "RhSn2", "space_group": "Fm-3m", "share_of_atoms": 0.5, "formation_energy_eV_per_atom": -0.407, "structure_is_by_analogy": true}], "energy_above_that_mixture_meV_per_atom": 35}, "notes_on_the_results": {"notes": ["The relaxed crystal is itself among the listed phases, one from Alexandria.", "No lower state came from starting with parallel or opposed spins."]}, "run_times": {"relaxation_and_ground_state": ["The learned potential PET-MAD, first guess at the structure, which DFT may not use (12 atoms): 14 s on 4 vCPUs (AMD EPYC).", "r²SCAN single point, 3 runs (12 atoms): from 14 s (144 k-points, light settings) to 18 s (36 k-points, spin-polarised) on 4 vCPUs (AMD EPYC), summing to 49 s.", "r²SCAN single point, 8 runs: from 10 s (12 atoms, 144 k-points, spin-polarised, light settings) to 21 s (24 atoms, 72 k-points, spin-polarised, light settings) on 16 vCPUs (AMD EPYC), summing to 2.1 min.", "r²SCAN relaxation, 2 runs (12 atoms, 5 steps): 13 s (160 k-points) and 26 s (360 k-points) on 16 vCPUs (AMD EPYC).", "r²SCAN single point with band energies (12 atoms, 162 k-points, bands at 152 k-points): 21 s on 16 vCPUs (AMD EPYC).", "r²SCAN single point with density of states (12 atoms, 80 k-points, 640-point k-mesh for the density of states): 16 s on 16 vCPUs (AMD EPYC).", "r²SCAN+SOC single point with density of states (12 atoms, 80 k-points, 640-point k-mesh for the density of states): 46 s on 16 vCPUs (AMD EPYC).", "Together these used 70 vCPU-minutes."]}}